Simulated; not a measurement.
{"formula": "C22H24O16Sm2", "space_group": "P-1", "property": "electric field gradients and quadrupole couplings", "method": {"name": "r²SCAN+rVV10", "program": "our DFT code", "known_error": "In our tests on 74 crystals, 83 quadrupole couplings of various elements lay typically 10% from the measured ones, and within 25% four times in five, though small ones can be far off."}, "notes": ["The gradients are for atoms at rest. Vzz is the tensor's principal value of largest size. A coupling is the size of eQVzz/h, for the isotope's tabulated quadrupole moment Q (Stone, IAEA, INDC(NDS)-0833, 2021). A site's number counts its element's sites in the structure's order.", "Our tests had no ²H. Where water or a CH₃, NH₃ or NH₄ group turns, a measured coupling is an average, and can be far smaller.", "Any hyperfine field from the 4f moments of Sm is left out.", "The remaining notes are on the crystal's structure and ground state.", "Sm is calculated as trivalent, with its 4f electrons held in the core, so their moment and levels are left out. Its PAW file is pslibrary's, regenerated with an added f projector that was set by agreement with VASP.", "Sm's empty 4f level may really lie below the conduction band, and narrow the gap.", "The gap in r²SCAN+rVV10 is usually too narrow, unless a real 4f level lies inside it."], "caution": "Some of these results are doubtful; see the notes after them.", "values": {"sites": {"Sm": {"Vzz_1e21_V_per_m2": null}, "H1": {"Vzz_1e21_V_per_m2": 2.64, "asymmetry": 0.03, "isotope": "2H", "quadrupole_coupling_size_MHz": 0.183, "highest_NQR_line_MHz": 0.138}, "H2": {"Vzz_1e21_V_per_m2": 3.06, "asymmetry": 0.15, "isotope": "2H", "quadrupole_coupling_size_MHz": 0.212, "highest_NQR_line_MHz": 0.167}, "H3": {"Vzz_1e21_V_per_m2": 2.84, "asymmetry": 0.04, "isotope": "2H", "quadrupole_coupling_size_MHz": 0.196, "highest_NQR_line_MHz": 0.149}, "H4": {"Vzz_1e21_V_per_m2": 2.71, "asymmetry": 0.03, "isotope": "2H", "quadrupole_coupling_size_MHz": 0.187, "highest_NQR_line_MHz": 0.142}, "H5": {"Vzz_1e21_V_per_m2": 2.7, "asymmetry": 0.04, "isotope": "2H", "quadrupole_coupling_size_MHz": 0.187, "highest_NQR_line_MHz": 0.142}, "H6": {"Vzz_1e21_V_per_m2": 3.53, "asymmetry": 0.12, "isotope": "2H", "quadrupole_coupling_size_MHz": 0.244, "highest_NQR_line_MHz": 0.19}, "H7": {"Vzz_1e21_V_per_m2": 2.94, "asymmetry": 0.06, "isotope": "2H", "quadrupole_coupling_size_MHz": 0.203, "highest_NQR_line_MHz": 0.155}, "H8": {"Vzz_1e21_V_per_m2": 3.61, "asymmetry": 0.1, "isotope": "2H", "quadrupole_coupling_size_MHz": 0.25, "highest_NQR_line_MHz": 0.193}, "H9": {"Vzz_1e21_V_per_m2": 2.71, "asymmetry": 0.04, "isotope": "2H", "quadrupole_coupling_size_MHz": 0.187, "highest_NQR_line_MHz": 0.142}, "H10": {"Vzz_1e21_V_per_m2": 2.76, "asymmetry": 0.02, "isotope": "2H", "quadrupole_coupling_size_MHz": 0.19, "highest_NQR_line_MHz": 0.144}, "H11": {"Vzz_1e21_V_per_m2": 2.87, "asymmetry": 0.05, "isotope": "2H", "quadrupole_coupling_size_MHz": 0.198, "highest_NQR_line_MHz": 0.151}, "H12": {"Vzz_1e21_V_per_m2": 3.42, "asymmetry": 0.13, "isotope": "2H", "quadrupole_coupling_size_MHz": 0.236, "highest_NQR_line_MHz": 0.185}, "C1": {"Vzz_1e21_V_per_m2": 1.1, "asymmetry": 0.87}, "C2": {"Vzz_1e21_V_per_m2": -1.05, "asymmetry": 0.67}, "C3": {"Vzz_1e21_V_per_m2": 3.82, "asymmetry": 0.36}, "C4": {"Vzz_1e21_V_per_m2": 3.66, "asymmetry": 0.07}, "C5": {"Vzz_1e21_V_per_m2": 4.37, "asymmetry": 0.56}, "C6": {"Vzz_1e21_V_per_m2": 2.54, "asymmetry": 0.39}, "C7": {"Vzz_1e21_V_per_m2": 2.99, "asymmetry": 0.07}, "C8": {"Vzz_1e21_V_per_m2": 3.81, "asymmetry": 0.11}, "C9": {"Vzz_1e21_V_per_m2": 3.41, "asymmetry": 0.13}, "C10": {"Vzz_1e21_V_per_m2": 2.27, "asymmetry": 0.54}, "C11": {"Vzz_1e21_V_per_m2": 3.84, "asymmetry": 0.48}, "O1": {"Vzz_1e21_V_per_m2": -13.8, "asymmetry": 0.43, "Vzz_axis": "at 89° to its shortest bond (to C)", "isotope": "17O", "quadrupole_coupling_size_MHz": 8.57, "highest_NQR_line_MHz": 2.49}, "O2": {"Vzz_1e21_V_per_m2": -11.5, "asymmetry": 0.75, "Vzz_axis": "at 90° to its shortest bond (to C)", "isotope": "17O", "quadrupole_coupling_size_MHz": 7.09, "highest_NQR_line_MHz": 1.96}, "O3": {"Vzz_1e21_V_per_m2": -12.8, "asymmetry": 0.8, "Vzz_axis": "at 88° to the line to its nearest atom, an H", "isotope": "17O", "quadrupole_coupling_size_MHz": 7.95, "highest_NQR_line_MHz": 2.17}, "O4": {"Vzz_1e21_V_per_m2": -13.1, "asymmetry": 0.65, "Vzz_axis": "at 87° to its shortest bond (to C)", "isotope": "17O", "quadrupole_coupling_size_MHz": 8.11, "highest_NQR_line_MHz": 2.27}, "O5": {"Vzz_1e21_V_per_m2": -13.0, "asymmetry": 0.81, "Vzz_axis": "at 85° to the line to its nearest atom, an H", "isotope": "17O", "quadrupole_coupling_size_MHz": 8.06, "highest_NQR_line_MHz": 2.2}, "O6": {"Vzz_1e21_V_per_m2": -11.3, "asymmetry": 0.83, "Vzz_axis": "at 88° to its shortest bond (to C)", "isotope": "17O", "quadrupole_coupling_size_MHz": 6.99, "highest_NQR_line_MHz": 1.9}, "O7": {"Vzz_1e21_V_per_m2": -10.6, "asymmetry": 0.95, "Vzz_axis": "at 88° to its shortest bond (to C)", "isotope": "17O", "quadrupole_coupling_size_MHz": 6.56, "highest_NQR_line_MHz": 1.75}, "O8": {"Vzz_1e21_V_per_m2": -12.2, "asymmetry": 0.43, "Vzz_axis": "at 86° to its shortest bond (to C)", "isotope": "17O", "quadrupole_coupling_size_MHz": 7.54, "highest_NQR_line_MHz": 2.19}}}, "structure": {"cell": {"a": 6.776, "b": 10.096, "c": 10.38, "alpha": 90.84, "beta": 107.31, "gamma": 111.99}, "sites": [["Sm", "2i", 0.2417, 0.4107, 0.0795], ["H", "2i", 0.0734, 0.667, 0.6853], ["H", "2i", 0.0868, 0.8587, 0.1273], ["H", "2i", 0.0937, 0.8661, 0.3456], ["H", "2i", 0.1136, 0.4016, 0.5682], ["H", "2i", 0.1383, 0.5939, 0.4178], ["H", "2i", 0.2143, 0.7519, 0.122], ["H", "2i", 0.2354, 0.8406, 0.5888], ["H", "2i", 0.224, 0.121, 0.9878], ["H", "2i", 0.3272, 0.655, 0.6776], ["H", "2i", 0.3596, 0.3252, 0.4522], ["H", "2i", 0.4313, 0.0562, 0.7645], ["H", "2i", 0.4215, 0.2361, 0.9502], ["C", "2i", 0.0224, 0.4711, 0.5683], ["C", "2i", 0.1614, 0.5954, 0.6875], ["C", "2i", 0.1228, 0.1127, 0.2377], ["C", "2i", 0.1839, 0.9607, 0.4227], ["C", "2i", 0.194, 0.543, 0.8234], ["C", "2i", 0.2172, 0.097, 0.3837], ["C", "2i", 0.2623, 0.9465, 0.5591], ["C", "2i", 0.3324, 0.219, 0.4819], ["C", "2i", 0.3735, 0.0677, 0.6577], ["C", "2i", 0.4101, 0.2046, 0.6191], ["C", "2i", 0.4709, 0.6642, 0.278], ["O", "2i", 0.0389, 0.0051, 0.1479], ["O", "2i", 0.0619, 0.5368, 0.8893], ["O", "2i", 0.0686, 0.7589, 0.1023], ["O", "2i", 0.1315, 0.2373, 0.2138], ["O", "2i", 0.3488, 0.2153, 1.0206], ["O", "2i", 0.3515, 0.5002, 0.8739], ["O", "2i", 0.4146, 0.6784, 0.1505], ["O", "2i", 0.4221, 0.5412, 0.3137]], "relaxed_in": "r²SCAN+rVV10", "starting_structure": "a measured one from the Crystallography Open Database"}, "ground_state": {"method": "r²SCAN+rVV10", "program": "our DFT code", "energy_above_hull_meV_per_atom": 113, "magnetic_order_without_4f_moments": "none"}, "notes_on_the_results": {"notes": ["In 10²¹ V/m², Vzz comes out as −7.77 (asymmetry 0.96) at Sm. That isn't given as a value, since the 4f electrons are frozen as a round shell, which leaves out their own gradient.", "By Löwdin's projections, O1's p orbital along the axis of Vzz holds 1.84 electrons, and the two across it 1.51 each on average; O4's p orbital along the axis of Vzz holds 1.82 electrons, and the two across it 1.51 each on average; O5's p orbital along the axis of Vzz holds 1.92 electrons, and the two across it 1.57 each on average. These counts move charge from anions to cations, so they compare only between sites with like neighbours, and to about 0.03 electron. In our tests such counts followed large changes of a gradient, but not always those of about 10%.", "Where the asymmetry is near 1, Vzz's sign and axis say little.", "The remaining notes are on the crystal's structure and ground state.", "The crystal's relaxation moved far from the starting structure.", "Its volume ends 5% smaller than in the measured structure from which it began. The calculation leaves out thermal and zero-point expansion."]}, "run_times": {"this_property": ["Our DFT code, r²SCAN+rVV10 single point with electric field gradients (64 atoms, 72 k-points): 33 s on 16 vCPUs (AMD EPYC).", "Our DFT code, r²SCAN+rVV10 single point (64 atoms, 72 k-points): 71 s on 16 vCPUs (AMD EPYC).", "Together these used 28 vCPU-minutes."]}}